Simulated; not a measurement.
{"formula": "Mg2HfTaN4", "space_group": "P2/m", "property": "Bader charges", "method": {"name": "r²SCAN, with Bader's analysis of the density", "program": "our DFT code", "known_error": "In our tests on over 100 crystals, our DFT code's and VASP's mean charges of an element differed by 0.01 e in the median, and by about 0.3 e at most, in perchlorates, where our DFT code's match a calculation with all the electrons."}, "notes": ["A Bader charge is not an oxidation state: in a salt it's usually smaller, and in an alloy it also counts how the atoms share the space.", "Our own script averages the atoms' charges, and gives any maximum of the density on a bond between two like atoms of a non-metal or metalloid to those atoms.", "Electrons between the atoms, as in an electride, count as an atom's unless the density has a maximum there.", "The values leave out spin–orbit coupling."], "values": {"mean_charges_e": {"Mg": 1.73, "Hf": 2.28, "Ta": 2.33, "N": -2.02}, "mean_basin_volumes_Å3": {"Mg": 4.7, "Hf": 10.2, "Ta": 10.4, "N": 14.0}}, "structure": {"cell": {"a": 5.401, "b": 3.107, "c": 5.429, "beta": 109.21}, "sites": [["Mg", "1a", 0, 0, 0], ["Mg", "1e", 0.5, 0.5, 0], ["Hf", "1f", 0, 0.5, 0.5], ["Ta", "1g", 0.5, 0, 0.5], ["N", "2m", 0.2541, 0, 0.7398], ["N", "2n", 0.2574, 0.5, 0.259]], "relaxed_in": "r²SCAN", "starting_structure": "a calculated one from the Alexandria database"}, "ground_state": {"method": "r²SCAN", "program": "our DFT code", "energy_above_hull_meV_per_atom": 67, "magnetic_order": "none"}, "run_times": {"this_property": ["Our DFT code, r²SCAN single point with Bader charges (8 atoms, 1,008 k-points): 11 s on 16 vCPUs (AMD EPYC)."]}}